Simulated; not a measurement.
{"formula": "Ca3MgAl", "space_group": "Cmcm", "property": "optical response and colour of a metal", "method": {"name": "r²SCAN", "program": "dft", "known_error": "In our tests on 21 metals, its reflectance near 633 nm missed the measured one by 4 percentage points in the median, but by 19 to 28 in copper, TiN and AuAl₂, and in an earlier test by 38 in VN."}, "notes": ["The spectrum is that of independent particles, without local fields or spin–orbit coupling. The free electrons' damping isn't calculated, but taken as 0.1 eV. The transitions between bands are smeared by 0.1 eV, and their lifetimes, which would smooth peaks and dips, are left out.", "A reflectance is a flat surface's at normal incidence, and the colour is that of its mirror reflection in daylight. They and ε are means over polarisations. The film is free-standing and has that mean ε, and the sunlight is AM1.5G. The sphere is far smaller than the wavelength, and a value for a range is a mean over photon energy. The dip is the lowest clear local minimum from 390 to 750 nm, and its place is only rough.", "The lowest plasmon is taken as the first energy at which ε₁ rises through zero with an ε₂ under 2, or under 5 if that zero is sharp. The strongest peak of energy loss can lie far higher. Over 8 eV ε₁ often grazes zero, so the plasmon can be many eV wide, and another zero could have counted. Its energy hasn't been tested against measurement."], "structure": {"cell": {"a": 5.403, "b": 21.139, "c": 5.402}, "sites": [["Ca", "4c", 0, 0.0698, 0.25], ["Ca", "4c", 0, 0.25, 0.25], ["Ca", "4c", 0, 0.4308, 0.25], ["Mg", "4c", 0, 0.6598, 0.25], ["Al", "4c", 0, 0.8398, 0.25]], "relaxed_in": "r²SCAN", "starting_structure": "a calculated one from the Alexandria database"}, "values": {"unscreened_plasma_energy_of_free_electrons_eV": 3.42, "least_unscreened_plasma_energy_over_polarisations_eV": 3.29, "polarisation_of_plasmon_and_onset": "none, as they are those of the mean ε", "lowest_plasmon_eV": 10.35, "interband_onset_eV": null, "reflectance_percent": {"450 nm": 47, "550 nm": 55, "633 nm": 65, "650 nm": 65}, "permittivity_at_633_nm": {"ε1": -8.4, "ε2": 9.8}, "dip_in_reflectance": {"wavelength_nm": 470, "reflectance_percent": 46}, "interband_ε2": {"0.5 eV": 69, "0.75 eV": 44, "1 eV": 25, "1.25 eV": 24, "1.5 eV": 15, "2 eV": 9.0, "3 eV": 8.2, "5 eV": 2.1}, "plasmonic_quality_−ε1/ε2_at_633_nm": 0.85, "colour_CIELAB": {"L*": 80, "a*": 6, "b*": 9, "C*": 11}, "sunlight_absorbed_by_an_opaque_piece_percent": 35, "daylight_through_a_10_nm_film_percent": 47, "width_of_hyperbolic_range_eV": 0.0, "absorption_of_a_small_sphere_in_water_um2_per_um3": {"400 to 700 nm": 31, "700 to 1350 nm": 6.0}, "mean_interband_ε2_from_800_to_2500_nm": 33}, "ground_state": {"method": "r²SCAN", "program": "dft", "energy_above_hull_meV_per_atom": 44, "magnetic_order": "none"}, "notes_on_the_results": {"notes": ["The free electrons' plasma energy is 3.42 eV (3.3 along a, 3.6 along b and 3.3 along c). With the transitions between bands, the lowest plasmon lies at 10.35 eV, where the mean ε₁ rises through zero and ε₂, with the free electrons' part, is 0.19.", "Up to 8 eV, the mean ε₂ of the transitions between bands has local peaks of 8.5 at 2.9 eV and 3.0 at 5.9 eV. It is already over 1 at 0.3 eV, the lowest energy that is looked at, so no onset is given. A clear window, in which it stays under 1 just above the plasmon, is looked for only where the plasmon lies under 5 eV.", "At 633 nm, depending on the polarisation, it reflects 66% along a, 65% along b and 64% along c, a contrast of 2 points.", "Between 0.5 and 5 eV, a small sphere of it in water absorbs with its most prominent peak at 4.52 eV, where its cross-section for each volume is 167 μm² per μm³ and ε is −2.5 + 2.1i. The sphere's plasmon needs ε₁ near −3.5 and a small ε₂."]}, "run_times": {"this_property": ["r²SCAN single point with independent-particle optics (10 atoms, 196 k-points, 157 bands, k·p interpolation between the k-points): 2.2 min on 4 vCPUs (AMD EPYC)."]}}